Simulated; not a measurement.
{"formula": "Dy2ZrS5", "space_group": "Pnma", "property": "orbital make-up of the electronic states", "method": {"name": "r²SCAN, with Löwdin's projections of the states", "program": "our DFT code", "known_error": "In our tests on 61 crystals, our DFT code and VASP agreed within 0.05 eV on a centre and 1 point on a share nine times in ten, but another choice of orbitals often changes a share by 10 to 60% of itself, and typically moves a centre by 0.1 eV, or by 0.3 for an early metal's d and 0.7 for a metal's p."}, "notes": ["Our DFT code projects the states on free atoms' orbitals, made orthogonal by Löwdin's method, and our own script averages over energy, so counts and shares are approximate.", "A shell's centre is the mean energy of the middle 80% of its filled states, over all its element's atoms, and its marks are the means around their 10% and 90% points. Its count includes its share of the bonds, so a formally empty shell has one too.", "Energies are from the valence-band top, and states are counted down to −17 eV. A shell may have gaps between its marks, so its centre is a mean and needn't be a level. Weight in a distant band can pull a mark far out, and the centre too.", "The shares of the highest filled and the lowest empty state are means over any states that are degenerate with them. Those within 0.3 eV can differ, since a flatter band nearby can outweigh that state.", "The rest of the states lies in shells that aren't named, such as most elements' outer s, or in no orbital, as between the atoms. Most metals' empty p shells aren't projected on, so their neighbours' counts and shares take in part of that weight.", "The d shell of Dy is wide enough to take in part of the neighbours' states, so its weight in the filled states can be too high.", "The remaining notes are on the crystal's structure and ground state.", "Dy is calculated as trivalent, with its 4f electrons held in the core, so their moment and levels are left out. Its PAW file is pslibrary's, regenerated with an added f projector that was set by agreement with VASP.", "The gap in r²SCAN is typically 20 to 30% too narrow, by our tests."], "structure": {"cell": {"a": 11.579, "b": 7.734, "c": 7.252}, "sites": [["Dy", "8d", 0.1791, 0.0026, 0.0203], ["Zr", "4c", 0.494, 0.25, 0.0777], ["S", "4c", 0.2083, 0.25, 0.3081], ["S", "4c", 0.3182, 0.25, 0.8303], ["S", "4c", 0.4971, 0.25, 0.4496], ["S", "8d", 0.0952, 0.0368, 0.66]], "relaxed_in": "r²SCAN", "starting_structure": "a calculated one from the Materials Project"}, "values": {"filled_shells": {"Dy 5d": {"electrons_per_atom": 1.8, "centre_eV": null, "lower_mark_eV": null, "upper_mark_eV": -1.2}, "Zr 4d": {"electrons_per_atom": 2.6, "centre_eV": null, "lower_mark_eV": null, "upper_mark_eV": -1.1}, "S 3p": {"electrons_per_atom": 4.7, "centre_eV": -2.56, "lower_mark_eV": -4.5, "upper_mark_eV": -0.8}}, "shares_within_0.3_eV_of_the_valence_band_top_percent": {"S 3p": 90, "Zr 4d": 4, "Dy 5d": 3, "the rest": 3}, "shares_within_0.3_eV_of_the_conduction_band_bottom_percent": {"Dy 5d": 54, "Zr 4d": 24, "S 3p": 11, "the rest": 11}, "shares_of_the_highest_filled_state_percent": {"S 3p": 95, "Dy 5d": 2, "Zr 4d": 1, "the rest": 2}, "shares_of_the_lowest_empty_state_percent": {"Dy 5d": 68, "Zr 4d": 12, "S 3p": 10, "the rest": 10}}, "ground_state": {"method": "r²SCAN", "program": "our DFT code", "energy_above_hull_meV_per_atom": 0, "magnetic_order_without_4f_moments": "none"}, "notes_on_the_results": {"notes": ["Part of Dy 5d lies far down, among the s bands, which pull its lower mark down to −12.2 eV, and can pull its centre too, which comes out at −3.98 eV, so neither is given as a value.", "Part of Zr 4d lies far down, among the s bands, which pull its lower mark down to −10.0 eV, and can pull its centre too, which comes out at −3.40 eV, so neither is given as a value."]}, "run_times": {"this_property": ["Our DFT code, r²SCAN single point with density of states (32 atoms, 48 k-points, 280-point k-mesh for the density of states): 91 s on 16 vCPUs (AMD EPYC)."]}}